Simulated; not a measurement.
{"formula": "Er", "space_group": "P6_3/mmc", "property": "dilute substitutional solute", "of": {"solute": "Mg"}, "method": {"name": "r²SCAN supercell, relaxed in a fixed cell and corrected for its strain", "program": "our DFT code", "known_error": "In pure non-magnetic metals, plain r²SCAN missed 22 measured heats of solution by 0.13 eV on average and up to 0.5, 32 changes of volume by 0.6 Å³ and up to 3.8, with transition metals' the worst, and 18 bindings with a vacancy by 0.07 eV and up to 0.2, and all three heats at saturation were 0.3 to 0.7 eV too high; no magnet was checked in this functional."}, "notes": ["One atom of Mg took the place of one of Er in a ferromagnetic supercell of 48 atoms that repeats every 11.4 Å, and the atoms were relaxed in the fixed cell.", "The remaining notes are on the crystal's structure and ground state.", "Er is calculated as trivalent, with its 4f electrons held in the core, so their moment and levels are left out. Its PAW file is pslibrary's, regenerated with an added f projector that was set by agreement with VASP.", "r²SCAN can give a metal moments that are too large, or that the real one lacks, and can choose the wrong order."], "values": {"replaces": "Er", "heat_of_solution_from_its_element_eV": 0.2, "heat_of_solution_at_saturation_eV": 0.36, "change_of_volume_Å3_per_solute_atom": -8.0, "solute_moment_μB": 0.1}, "structure": {"cell": {"a": 3.553, "c": 5.693}, "sites": [["Er", "2c", "1/3", "2/3", 0.25]], "relaxed_in": "r²SCAN", "starting_structure": "a measured one from the Crystallography Open Database"}, "ground_state": {"method": "r²SCAN", "program": "our DFT code", "energy_above_hull_meV_per_atom": 0, "magnetic_order_without_4f_moments": "ferromagnetic"}, "notes_on_the_results": {"notes": ["Its heat of solution is 0.20 eV, counted from hcp Mg (space group P6_3/mmc). At saturation the heat is 0.36 eV, with a chemical potential, counted from the element at 0 K, of −0.16 eV for Mg, in equilibrium with solid Er₂Mg from the Materials Project. The higher the heat at saturation, the less dissolves.", "Relaxing moves the nearest atoms: 12 Er by 0.02 Å inwards. The Mg stays on the site, and as nearest neighbours has 12 Er at 3.48 to 3.54 Å. By the cell's stress and the host's bulk modulus, each atom of Mg would shrink the crystal by 8.0 Å³, or 26% of a mean atom's volume. The Mg has a moment of 0.12 μB, along the host's. It changes the crystal's net moment by −0.96 μB.", "No site between the atoms was calculated. The cell was relaxed again after the Mg had been pushed 0.3 Å off its place, so that no symmetry could hold it. That gained no more than 0.02 eV. A lower form may still have been missed. Zero-point motion and the entropy of vibrations are left out. The 4f electrons of Er are held in the core, so their moments are left out, and their number can't change."]}, "run_times": {"this_property": ["Choice of a supercell: 4 s on 16 vCPUs (AMD EPYC).", "Our DFT code, r²SCAN single point, 3 runs (2 atoms, 3,000 k-points, spin-polarised): 26 to 28 s each on 4 vCPUs (Intel Xeon), summing to 81 s.", "Our DFT code, r²SCAN single point (48 atoms, 5×5×5 k-mesh, spin-polarised): 3.5 min on 16 vCPUs (AMD EPYC).", "Our DFT code, r²SCAN relaxation in a fixed cell, 3 runs (48 atoms, 3×3×3 k-mesh, spin-polarised): from 3.0 min (4 steps) to 6.9 min (5 steps) on 16 vCPUs (Intel Xeon), summing to 14 min.", "Together these used 4.9 vCPU-hours.", "Its runs, timed or not, include those on the perfect crystal, but not any shared ones behind its elements' energies and its competing phases."]}}